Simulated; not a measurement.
{"formula": "TlSrRhF6", "space_group": "Imma", "property": "effective masses", "method": {"name": "r²SCAN without spin–orbit coupling or phonons, as the bare bands' conductivity masses, averaged over each edge's carriers at 300 K", "program": "The DFT code and BoltzTraP2 26.3.1"}, "notes": ["A carrier's mass is the harmonic mean over directions.", "The distance to the next band is the least at one k-point, among the states within 0.1 eV of the edge.", "A density-of-states mass gives the effective density of states at 300 K, and can lie under the conductivity mass where a band isn't parabolic.", "Spin–orbit coupling on its heavy atoms can change the masses markedly.", "Coordinates of k are in the reciprocal axes of the conventional cell.", "The remaining notes are on the crystal's structure and ground state.", "In our tests on compounds of Rh, Ir, Pd, Pt or Au with oxygen or a halogen, the gap in r²SCAN was typically 30 to 50% narrower than HSE06's, which may itself be too wide."], "caution": "Some of these results are doubtful; see the notes after them.", "structure": {"cell": {"a": 7.346, "b": 8.062, "c": 10.205}, "sites": [["Tl", "4e", 0, 0.25, 0.5983], ["Sr", "4a", 0, 0, 0], ["Rh", "4c", 0.25, 0.25, 0.25], ["F", "4e", 0, 0.25, 0.1744], ["F", "4e", 0, 0.25, 0.8772], ["F", "16j", 0.2095, 0.077, 0.3834]], "relaxed_in": "r²SCAN", "starting_structure": "a calculated one from the Alexandria database"}, "values": {"electron_mass_mₑ": 2.3, "electron_masses_by_direction_mₑ": {"along a": 0.94, "along c": 6.8, "along b": 13}, "electron_density_of_states_mass_mₑ": 3.8, "effective_density_of_conduction_states_at_300_K_per_cm3": 1.8e+20, "conduction_bottom_at": "Γ", "distance_to_the_next_conduction_band_eV": 0.98, "hole_mass_mₑ": 5.9, "hole_masses_by_direction_mₑ": {"along b": 4.0, "along c": 6.0, "along a": 11}, "hole_density_of_states_mass_mₑ": 4.9, "effective_density_of_valence_states_at_300_K_per_cm3": 2.7e+20, "valence_top_at": "zone-boundary point k = (0, 0, 1)", "distance_to_the_next_valence_band_eV": 0.06}, "ground_state": {"method": "r²SCAN", "program": "dft", "energy_above_hull_meV_per_atom": 41, "magnetic_order": "none"}, "notes_on_the_results": {"notes": ["The gap of these bands, 1.38 eV, is well under HSE06's with spin–orbit coupling, 3.07, but HSE06 can overstate the gaps of such compounds, so either may be the nearer."], "on_the_method": {"known_error": "We have no test on bands as narrow as its holes', whose masses depend strongly on the functional, and whose real carriers often hop as small polarons."}}, "run_times": {"this_property": ["r²SCAN single point with band energies, 5 runs (18 atoms, 3×3×3 k-mesh): from 17 s (bands at 38 k-points) to 28 s (bands at 320 k-points) on 16 vCPUs (Intel Xeon), summing to 1.8 min.", "BoltzTraP2, band interpolation and Boltzmann transport (18 atoms, 4 bands, 485 irreducible k-points): 6 s on 4 vCPUs (AMD EPYC).", "Together these used 28 vCPU-minutes."]}}